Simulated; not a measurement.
{"formula": "Sr6CdHf(BO3)6", "space_group": "R-3", "property": "Raman spectrum", "method": {"name": "harmonic modes at Γ, from force constants, Born charges and Raman tensors by perturbation theory in r²SCAN, with Placzek's formula for a powder's areas at 532 nm and 300 K, off resonance", "program": "The DFT code, with our own scripts for the modes, their symmetries and their areas", "known_error": "In our tests on 40 insulators, half of 110 measured Raman lines were met within 1.4%, and nine in ten within 7%; the line of largest area was the one that is measured strongest in 8 of 10 crystals (whose spectra we took from memory), and no efficiency was set against a measured one."}, "notes": ["Strongest means of largest area. Widths aren't calculated, and a narrow line may stand taller.", "Only a few kinds of bond are examined in naming a mode's motion, so it may also stretch others.", "The values leave out spin–orbit coupling.", "The remaining notes are on the crystal's structure and ground state.", "The gap in r²SCAN is typically 20 to 30% too narrow, by our tests."], "structure": {"cell": {"a": 12.229, "c": 9.318}, "sites": [["Sr", "18f", 0.0343, 0.467, 0.3125], ["Cd", "3a", 0, 0, 0], ["Hf", "3b", 0, 0, 0.5], ["B", "18f", 0.0599, 0.1947, 0.2364], ["O", "18f", 0.0092, 0.265, 0.1883], ["O", "18f", 0.031, 0.8666, 0.1533], ["O", "18f", 0.0443, 0.1591, 0.3817]], "relaxed_in": "r²SCAN", "starting_structure": "a calculated one from the Materials Cloud three-dimensional crystals database, as copied in the data set Massive Atomic Diversity"}, "values": {"lines_allowed_by_symmetry": 30, "strongest_line_cm-1": 285, "strongest_line_percent_of_area": 19, "strongest_line_efficiency_1e-9_per_cm_per_sr": 24, "total_efficiency_1e-9_per_cm_per_sr": 130, "lines": [{"frequency_cm-1": 91, "symmetry": "Ag", "area_percent_of_strongest": 4, "kinetic_energy_and_motion": "Sr 93%"}, {"frequency_cm-1": 97, "symmetry": "Eg", "area_percent_of_strongest": 11, "kinetic_energy_and_motion": "Sr 94%"}, {"frequency_cm-1": 98, "symmetry": "Ag", "area_percent_of_strongest": 3, "kinetic_energy_and_motion": "Sr 69%, O 30%"}, {"frequency_cm-1": 129, "symmetry": "Eg", "area_percent_of_strongest": 8, "kinetic_energy_and_motion": "Sr 86%"}, {"frequency_cm-1": 139, "symmetry": "Ag", "area_percent_of_strongest": 18, "kinetic_energy_and_motion": "O 65%, Sr 27%"}, {"frequency_cm-1": 148, "symmetry": "Ag", "area_percent_of_strongest": 15, "kinetic_energy_and_motion": "Sr 80%, O 17%"}, {"frequency_cm-1": 153, "symmetry": "Eg", "area_percent_of_strongest": 16, "kinetic_energy_and_motion": "O 47%, Sr 46%"}, {"frequency_cm-1": 175, "symmetry": "Eg", "area_percent_of_strongest": 11, "kinetic_energy_and_motion": "Sr 47%, O 43%"}, {"frequency_cm-1": 182, "symmetry": "Ag", "area_percent_of_strongest": "<1", "kinetic_energy_and_motion": "O 80%, Sr 15%"}, {"frequency_cm-1": 199, "symmetry": "Eg", "area_percent_of_strongest": 40, "kinetic_energy_and_motion": "O 88%; turns BO₃ groups"}, {"frequency_cm-1": 235, "symmetry": "Eg", "area_percent_of_strongest": 19, "kinetic_energy_and_motion": "O 87%; turns BO₃ groups"}, {"frequency_cm-1": 237, "symmetry": "Ag", "area_percent_of_strongest": 8, "kinetic_energy_and_motion": "O 84%"}, {"frequency_cm-1": 255, "symmetry": "Eg", "area_percent_of_strongest": 20, "kinetic_energy_and_motion": "O 87%; turns BO₃ groups"}, {"frequency_cm-1": 265, "symmetry": "Ag", "area_percent_of_strongest": 3, "kinetic_energy_and_motion": "O 79%"}, {"frequency_cm-1": 285, "symmetry": "Eg", "area_percent_of_strongest": 100, "kinetic_energy_and_motion": "O 86%; shifts BO₃ groups"}, {"frequency_cm-1": 339, "symmetry": "Eg", "area_percent_of_strongest": 16, "kinetic_energy_and_motion": "O 90%; shifts BO₃ groups"}, {"frequency_cm-1": 368, "symmetry": "Ag", "area_percent_of_strongest": 6, "kinetic_energy_and_motion": "O 92%; turns BO₃ groups"}, {"frequency_cm-1": 378, "symmetry": "Ag", "area_percent_of_strongest": 36, "kinetic_energy_and_motion": "O 88%"}, {"frequency_cm-1": 573, "symmetry": "Eg", "area_percent_of_strongest": 8, "kinetic_energy_and_motion": "O 91%; bends BO₃ groups"}, {"frequency_cm-1": 577, "symmetry": "Ag", "area_percent_of_strongest": 9, "kinetic_energy_and_motion": "O 93%; bends BO₃ groups"}, {"frequency_cm-1": 628, "symmetry": "Eg", "area_percent_of_strongest": 4, "kinetic_energy_and_motion": "O 88%; bends BO₃ groups"}, {"frequency_cm-1": 640, "symmetry": "Ag", "area_percent_of_strongest": 48, "kinetic_energy_and_motion": "O 83%, B 17%; bends BO₃ groups"}, {"frequency_cm-1": 750, "symmetry": "Eg", "area_percent_of_strongest": 4, "kinetic_energy_and_motion": "B 77%, O 23%; bends BO₃ groups"}, {"frequency_cm-1": 755, "symmetry": "Ag", "area_percent_of_strongest": 4, "kinetic_energy_and_motion": "B 75%, O 25%; bends BO₃ groups"}, {"frequency_cm-1": 942, "symmetry": "Eg", "area_percent_of_strongest": 4, "kinetic_energy_and_motion": "O 99%; stretches B–O symmetrically"}, {"frequency_cm-1": 963, "symmetry": "Ag", "area_percent_of_strongest": 43, "kinetic_energy_and_motion": "O 99%; stretches B–O symmetrically"}, {"frequency_cm-1": 1168, "symmetry": "Eg", "area_percent_of_strongest": 21, "kinetic_energy_and_motion": "B 73%, O 27%; stretches B–O antisymmetrically"}, {"frequency_cm-1": 1281, "symmetry": "Ag", "area_percent_of_strongest": 47, "kinetic_energy_and_motion": "B 68%, O 32%; stretches B–O antisymmetrically"}, {"frequency_cm-1": 1322, "symmetry": "Eg", "area_percent_of_strongest": 6, "kinetic_energy_and_motion": "B 73%, O 26%; stretches B–O antisymmetrically"}, {"frequency_cm-1": 1327, "symmetry": "Ag", "area_percent_of_strongest": 2, "kinetic_energy_and_motion": "B 74%, O 26%; stretches B–O antisymmetrically"}], "optical_modes_by_where_symmetry_allows_them": {"Raman": "15Ag + 15Eg", "infrared": "16Au + 16Eu"}, "mean_electronic_permittivity": 3.12}, "ground_state": {"method": "r²SCAN", "program": "dft", "energy_above_hull_meV_per_atom": 0, "magnetic_order": "none"}, "notes_on_the_results": {"notes": ["For the three strongest lines, the sites with at least 15% of the kinetic energy are: O2 (34%), O3 (33%) and O1 (19%) in the Eg line at 285 cm⁻¹; O3 (30%), O2 (29%), O1 (24%) and B (17%) in the Ag line at 640 cm⁻¹; B (68%) and O3 (20%) in the Ag line at 1281 cm⁻¹. An element's sites are numbered in the structure's order.", "A separate calculation of its harmonic spectrum, by frozen waves, found no imaginary mode at its own wavevectors."]}, "run_times": {"this_property": ["r²SCAN DFPT Γ-point phonons, permittivity and Born charges with their ground state (32 atoms, 3×3×3 k-mesh, further k-points of its own for the field's response): 61 s on 16 vCPUs (AMD EPYC).", "r²SCAN DFPT Raman tensors and χ⁽²⁾ with their ground state (32 atoms, 2×2×2 k-mesh, 3×3×3 k-mesh for the density and further k-points of its own for the field's response): 2.1 min on 16 vCPUs (Intel Xeon).", "Together these used 50 vCPU-minutes."]}}